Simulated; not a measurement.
{"formula": "ScN", "space_group": "Fm-3m", "property": "relaxed structure and ground state", "method": {"name": "PBEsol", "program": "dft", "in_general": "The crystal is relaxed with density functional theory in a plane-wave PAW code, using PBEsol, a GGA functional, with spin. DFT starts from a learned potential's guess (PET-MAD or PET-OMat) where that lies near the starting structure, and from the starting structure too where the guess goes far. A few collinear magnetic orders are tried wherever a moment survives, and the relaxation keeps the starting symmetry unless such an order lowers it. All this is at 0 K, for perfectly ordered crystals, without zero-point energy, spin–orbit coupling, a Hubbard U or long-range dispersion forces."}, "structure": {"cell": {"a": 4.466}, "sites": [["Sc", "4a", 0, 0, 0], ["N", "4b", 0.5, 0.5, 0.5]], "relaxed_in": "PBEsol", "starting_structure": "a measured one from the Crystallography Open Database", "before_relaxation": {"space_group": "Fm-3m", "cell": {"a": 4.5}, "sites": [["Sc", "4a", 0, 0, 0], ["N", "4b", 0.5, 0.5, 0.5]]}}, "values": {"volume_Å3_per_atom": 11.13, "density_g_per_cm3": 4.4, "formation_energy_eV_per_atom": -2.074, "band_gap_eV": 0.0, "magnetic_order": "none"}, "measured": ["Measured at an unlisted temperature: a = 4.500 Å (Schuster and Bauer, Journal of the Less-Common Metals 109, 345, 1985; COD 1539297). The relaxed volume is 2.2% smaller."], "notes_on_the_results": {"notes": ["Relaxed ScN: space group Fm-3m, 2 atoms in the primitive cell, 11.13 Å³ per atom, 4.40 g/cm³", "Neighbours: Sc has 6 N at 2.23 Å and 12 Sc at 3.16 Å [ScN₆ octahedron]. N has 6 Sc at 2.23 Å.", "Formation energy: −2.074 eV per atom, from hcp Sc (space group P6_3/mmc) and N₂ molecules.", "Magnetism: no moments. No lower state came from starting with parallel spins.", "Band gap (PBEsol): none, as the valence and conduction bands overlap, by at least 0.15 eV. The density of states at the Fermi level, averaged over about 0.1 eV, is 0.03 per eV per atom."]}, "run_times": {"this_calculation": ["PBEsol single point, 4 runs (2 atoms): from 2 s (7×7×7 k-mesh, spin-polarised) to 3 s (13×13×13 k-mesh, spin-polarised, light settings) on 4 vCPUs (AMD EPYC), summing to 9 s.", "PBEsol relaxation, 2 runs (2 atoms): 3 s (16×16×16 k-mesh, 5 steps) and 3 s (21×21×21 k-mesh, 2 steps) on 4 vCPUs (AMD EPYC).", "PBEsol single point with band energies, 3 runs (2 atoms, 2,000 k-points): from 2 s (bands at 5 k-points) to 4 s (bands at 897 k-points) on 4 vCPUs (AMD EPYC), summing to 9 s.", "Together these used 96 vCPU-seconds."]}}